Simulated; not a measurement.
{"material": "amorphous SiO₂/largely crystalline HfO₂ with an oxide layer of Dy, at 3.6×10¹⁴ cations/cm²", "family": "thinner and thicker dipole layers between amorphous silica and largely crystalline hafnia", "design": {"dopant": "Dy", "codopant": null, "share": 50, "cations": 4}, "added_cations_1e14_per_cm2": {"Dy": 3.63}, "method": "Learned potentials made this structure. NEP89 quenched the two films, and PET-MAD relaxed them, and then, with every mass set to 25 u, melted the middle of the stack at 5000 K, held it at 3200 K for 4.5 ps, cooled it to 1400 K in 9 ps and then to 100 K, and relaxed it. r²SCAN in our DFT code at 500 eV (PAW, Γ point, dipole correction) then relaxed it for up to 12 steps, towards 0.12 eV/Å. Atoms tagged 0 stayed where the potentials put them, and those tagged 2 moved as one body. The undoped stacks' and crystalline oxides' values were calculated beforehand in our DFT code, with the same PAW files. A threshold shift is the vacuum step of a blank, which is the same stack with a layer of HfO₂, less this stack's. The learned potential is poor for open 4f shells, so it melted Y in place of Dy, and only the DFT relaxation tells the two apart. There Dy is trivalent, with its 4f electrons held in the core, so their levels are left out of the gap. The blank's layer has as many cations as this one. What HSE06 adds to the blank is taken from a blank with eight. No cell was tested for whether bonds still join the silica to the hafnia.", "check_against_measurements": "At this dose the method failed its check. With La, Al and Y, mean shifts from the blank were 0.165 V off, where predicting no shift gives 0.166, though the three came out in the measured order. From the stack with no layer, which wasn't the check's zero, they were 0.05 V off. The measured values were interpolated or scaled from other doses, and the other elements and quantities are unchecked at this one. Measured with Dy alone, in other stacks: about −0.25 V from a 1 nm cap, of which an unknown share reached the interface (Van Elshocht et al., Journal of Vacuum Science and Technology B 27, 209, 2009).", "limits": "There is no silicon channel, gate metal or fixed charge, and the layer was put at the interface by hand. The potentials have no explicit long-range electrostatics. PET-MAD's energies favour large dipoles more than r²SCAN's do, so it probably exaggerates differences between layers. The slab's free faces can set its gap. The melt's height is fixed by an assumed volume for each oxide, which the added thickness mostly repeats.", "note": "This is one small glass. Its step scatters from glass to glass by 0.6 to 1.2 V, depending on the layer, so only the mean of many is a prediction. A state's shares are as our DFT code divides it among the atoms, and another division would give other shares.", "caution": "Some of these results are doubtful; see the notes after them.", "zero_of_the_shifts": "The blank only adds HfO₂ to HfO₂, which should shift nothing, yet its vacuum step lies 0.21 ± 0.05 V from that of the stack with no layer, for an unknown cause. So the zero of these shifts is unsure by about that much, and those from the blank were mostly more negative than the measured ones. This layer's mean shift is negative from the blank and positive from the stack with no layer, so the calculation doesn't show which way it moves a threshold.", "threshold_shift_of_all_cells_V": {"mean": -0.096, "standard_error": 0.072, "cells": 127, "mean_from_the_stack_with_no_layer": 0.116}, "r2SCAN": {"vacuum_step_hafnia_less_silica_eV": -2.176, "slab_gap_eV": 4.225, "highest_filled_state_shares": {"O": 0.94, "Si": 0.0, "Hf": 0.04, "Dy": 0.02}, "lowest_empty_state_shares": {"O": 0.39, "Si": 0.0, "Hf": 0.61, "Dy": 0.0}, "threshold_shift_V": -0.195, "largest_force_left_eV_per_angstrom": 0.543, "dopants": {"Dy": {"effective_coordination_number": 4.96, "oxygen_bond_angstrom": 2.249, "share_of_its_oxygens_on_Si": 0.4, "share_of_its_oxygens_on_Hf": 0.8}}, "Si_O_Si_bridges": 40, "oxygens_on_one_Si": 16, "O_O_bonds": 0}, "structure_from_the_learned_potentials": {"cell_angstrom": [10.5, 10.5, 29.0], "elements": "O O Si O Si Si Si O O O O Si O O O O O O O Si O Si O Si O Si Si O O Si O Si O O O O O Si O O Si O Si Si O O Si O O O O Si Si O O O Si O Si O O O O O O O O Si O Si Si O O O O O Hf O O Hf Hf Hf O O Hf O O O O O Hf O O Hf Hf Hf Hf O O O O O Hf O Hf O O O Hf O O O O O O O Hf Hf Hf Hf Hf O Hf Hf O O O O O O Hf O O Hf O O O Hf O O Hf O O O O O O Dy Dy O Dy O Dy O", "tags": "1010111001001001011010101001001001000011101110100000010011100111011000101121211111112112222112121211112112212112222211111121211111112111122111111111111111", "positions_angstrom": [[3.736, 1.245, 10.287], [4.858, 1.587, 7.967], [4.982, 6.867, 9.894], [4.294, 5.002, 7.045], [0.557, 2.5, 11.812], [3.722, 1.839, 11.792], [8.275, 5.532, 15.734], [9.667, 4.363, 6.45], [8.791, 8.791, 8.593], [2.097, 2.025, 12.05], [9.619, 6.216, 8.113], [8.195, 3.984, 7.07], [4.254, 5.771, 10.896], [8.882, 0.385, 5.498], [7.023, 5.058, 6.714], [0.069, 3.025, 10.33], [2.601, 3.229, 6.234], [4.672, 0.816, 12.668], [8.104, 2.568, 11.003], [2.325, 1.642, 6.334], [1.241, 5.938, 11.297], [7.65, 1.052, 6.344], [3.279, 10.181, 14.557], [9.894, 7.629, 8.849], [6.052, 1.108, 18.44], [5.708, 5.776, 7.302], [1.197, 8.036, 6.574], [10.046, 6.573, 12.989], [0.794, 8.129, 8.171], [0.125, 5.529, 7.019], [5.625, 7.997, 10.847], [8.999, 10.402, 8.599], [2.305, 1.253, 7.938], [9.016, 2.608, 18.279], [0.942, 1.291, 5.592], [7.701, 0.554, 7.896], [5.988, 5.991, 8.89], [3.509, 1.893, 8.844], [9.063, 4.533, 14.744], [9.181, 6.626, 16.515], [4.413, 4.841, 12.195], [0.524, 9.231, 5.721], [5.552, 6.193, 14.481], [7.99, 9.94, 15.721], [8.188, 0.748, 16.744], [8.339, 3.732, 8.667], [10.439, 3.765, 14.406], [3.242, 3.494, 8.854], [4.696, 9.592, 7.41], [5.389, 7.23, 6.64], [7.774, 2.646, 6.291], [4.857, 0.524, 6.709], [4.173, 8.086, 7.318], [9.082, 5.085, 10.864], [3.883, 7.493, 8.812], [3.593, 0.827, 5.725], [9.011, 3.628, 10.154], [2.363, 2.959, 16.903], [10.126, 6.222, 11.378], [1.544, 5.079, 7.679], [6.196, 0.616, 5.811], [10.028, 1.328, 12.29], [4.465, 3.279, 11.829], [9.872, 7.513, 10.45], [0.556, 6.672, 5.953], [9.294, 0.418, 10.058], [3.208, 4.999, 13.313], [10.387, 0.167, 6.078], [2.803, 8.039, 6.457], [2.924, 4.26, 7.449], [8.664, 1.063, 11.393], [10.269, 0.291, 7.689], [4.902, 2.741, 20.398], [8.398, 1.088, 20.617], [6.019, 4.51, 21.678], [10.191, 9.196, 18.278], [1.744, 6.256, 22.655], [4.996, 6.3, 20.124], [3.414, 4.792, 18.757], [1.664, 6.043, 18.733], [5.829, 9.652, 17.962], [4.94, 0.989, 14.806], [4.681, 5.384, 15.675], [8.453, 7.911, 20.658], [9.429, 1.008, 22.433], [5.021, 9.607, 19.95], [0.678, 1.017, 17.515], [6.017, 1.01, 21.685], [8.215, 2.758, 22.779], [3.073, 8.008, 22.616], [6.907, 6.262, 21.06], [6.758, 10.266, 14.639], [5.814, 2.457, 15.82], [1.744, 9.754, 22.658], [3.828, 7.968, 20.736], [6.907, 2.759, 21.06], [1.593, 2.469, 18.747], [8.213, 6.252, 22.775], [7.335, 6.327, 18.934], [7.426, 8.805, 16.842], [3.376, 2.396, 14.615], [2.456, 7.994, 19.131], [9.431, 4.508, 22.42], [10.084, 6.468, 18.892], [7.024, 2.419, 17.382], [3.069, 1.006, 22.606], [10.492, 2.75, 21.716], [3.06, 0.907, 18.871], [6.907, 9.76, 21.063], [8.49, 4.546, 20.665], [2.531, 6.181, 20.808], [8.212, 9.754, 22.786], [10.491, 6.256, 21.719], [10.491, 9.754, 21.728], [6.016, 8.01, 21.687], [0.704, 4.503, 23.492], [4.005, 4.49, 20.79], [4.0, 1.005, 20.742], [3.58, 8.564, 15.695], [8.924, 4.62, 18.715], [1.514, 6.144, 13.252], [6.845, 3.643, 19.055], [9.429, 8.008, 22.428], [8.66, 7.863, 18.517], [3.071, 4.51, 22.604], [4.809, 7.862, 17.386], [4.733, 10.267, 16.44], [2.591, 9.774, 20.821], [7.557, 0.095, 11.969], [7.663, 4.576, 16.918], [3.031, 4.117, 15.466], [7.655, 9.652, 19.138], [0.704, 1.008, 23.502], [9.346, 0.67, 18.705], [7.06, 6.317, 15.036], [2.011, 7.683, 14.421], [0.539, 4.206, 18.816], [1.743, 2.755, 22.653], [0.703, 8.002, 23.5], [1.975, 9.369, 16.735], [1.677, 9.881, 18.774], [0.528, 0.902, 19.816], [1.943, 6.489, 16.885], [2.469, 2.799, 20.706], [0.274, 3.786, 12.804], [9.43, 9.45, 15.208], [4.96, 7.696, 14.27], [1.681, 1.032, 15.585], [0.375, 7.963, 15.917], [0.122, 2.328, 14.994], [5.966, 9.368, 12.45], [5.675, 5.346, 13.101], [5.345, 5.782, 17.916], [1.158, 4.813, 14.883]]}, "structure_after_r2SCAN": {"cell_angstrom": [10.5, 10.5, 29.0], "elements": "O O Si O Si Si Si O O O O Si O O O O O O O Si O Si O Si O Si Si O O Si O Si O O O O O Si O O Si O Si Si O O Si O O O O Si Si O O O Si O Si O O O O O O O O Si O Si Si O O O O O Hf O O Hf Hf Hf O O Hf O O O O O Hf O O Hf Hf Hf Hf O O O O O Hf O Hf O O O Hf O O O O O O O Hf Hf Hf Hf Hf O Hf Hf O O O O O O Hf O O Hf O O O Hf O O Hf O O O O O O Dy Dy O Dy O Dy O", "tags": "1010111001001001011010101001001001000011101110100000010011100111011000101121211111112112222112121211112112212112222211111121211111112111122111111111111111", "positions_angstrom": [[3.655, 1.173, 10.262], [4.858, 1.587, 7.967], [4.943, 6.813, 9.897], [4.294, 5.002, 7.045], [0.371, 2.539, 11.847], [3.503, 1.786, 11.745], [7.768, 5.295, 15.846], [9.667, 4.363, 6.45], [8.791, 8.791, 8.593], [1.909, 2.075, 11.909], [9.619, 6.216, 8.113], [8.195, 3.984, 7.07], [4.197, 5.678, 10.845], [8.882, 0.385, 5.498], [7.023, 5.058, 6.714], [-0.095, 3.126, 10.404], [2.601, 3.229, 6.234], [4.273, 0.66, 12.673], [7.955, 2.587, 10.998], [2.325, 1.642, 6.334], [0.961, 5.744, 11.403], [7.65, 1.052, 6.344], [2.59, 9.878, 14.559], [9.894, 7.629, 8.849], [5.259, 0.806, 18.568], [5.708, 5.776, 7.302], [1.197, 8.036, 6.574], [9.796, 6.592, 13.045], [0.794, 8.129, 8.171], [0.125, 5.529, 7.019], [5.555, 7.932, 10.88], [8.999, 10.402, 8.599], [2.305, 1.253, 7.938], [7.978, 2.251, 18.577], [0.942, 1.291, 5.592], [7.701, 0.554, 7.896], [5.988, 5.991, 8.89], [3.509, 1.893, 8.844], [8.835, 4.618, 14.842], [8.488, 6.491, 16.657], [4.195, 4.735, 12.145], [0.524, 9.231, 5.721], [5.012, 5.926, 14.614], [7.256, 9.718, 15.774], [7.341, 0.532, 16.796], [8.339, 3.732, 8.667], [10.068, 3.604, 14.571], [3.242, 3.494, 8.854], [4.696, 9.592, 7.41], [5.389, 7.23, 6.64], [7.774, 2.646, 6.291], [4.857, 0.524, 6.709], [4.173, 8.086, 7.318], [8.823, 5.144, 10.913], [3.883, 7.493, 8.812], [3.593, 0.827, 5.725], [8.857, 3.692, 10.196], [1.77, 2.38, 16.944], [9.912, 6.249, 11.442], [1.544, 5.079, 7.679], [6.196, 0.616, 5.811], [9.876, 1.339, 12.309], [4.351, 3.157, 11.815], [9.847, 7.515, 10.452], [0.556, 6.672, 5.953], [9.21, 0.432, 10.07], [2.922, 4.802, 13.156], [10.387, 0.167, 6.078], [2.803, 8.039, 6.457], [2.924, 4.26, 7.449], [8.538, 1.095, 11.374], [10.269, 0.291, 7.689], [4.056, 2.374, 20.46], [7.533, 0.687, 20.708], [5.157, 4.137, 21.73], [9.385, 8.876, 18.399], [0.882, 5.884, 22.707], [4.132, 5.928, 20.204], [2.547, 4.451, 18.758], [0.762, 5.698, 18.794], [5.055, 9.327, 18.016], [4.164, 0.632, 14.787], [4.111, 5.069, 15.753], [7.596, 7.554, 20.735], [8.568, 0.635, 22.485], [4.178, 9.266, 20.024], [-0.2, 0.746, 17.54], [5.156, 0.637, 21.737], [7.354, 2.385, 22.831], [2.212, 7.635, 22.668], [6.045, 5.89, 21.112], [6.112, 10.062, 14.595], [4.687, 2.286, 15.972], [0.883, 9.381, 22.71], [2.977, 7.614, 20.8], [6.046, 2.386, 21.112], [0.825, 2.086, 18.758], [7.352, 5.879, 22.827], [6.508, 6.029, 18.97], [6.652, 8.57, 16.84], [2.573, 1.943, 14.468], [1.638, 7.631, 19.19], [8.569, 4.135, 22.472], [9.218, 6.061, 19.084], [6.1, 2.158, 17.478], [2.208, 0.633, 22.658], [9.631, 2.377, 21.768], [2.245, 0.504, 18.928], [6.046, 9.387, 21.115], [7.558, 4.117, 20.718], [1.667, 5.813, 20.873], [7.351, 9.381, 22.838], [9.63, 5.883, 21.771], [9.63, 9.381, 21.78], [5.155, 7.637, 21.739], [-0.157, 4.13, 23.544], [3.136, 4.118, 20.835], [3.149, 0.626, 20.804], [2.928, 8.267, 15.735], [8.131, 4.278, 18.787], [1.171, 5.727, 13.368], [5.766, 3.53, 18.893], [8.568, 7.635, 22.48], [7.888, 7.528, 18.552], [2.21, 4.137, 22.656], [4.002, 7.588, 17.516], [4.098, 9.976, 16.441], [1.734, 9.4, 20.885], [7.41, 0.161, 11.972], [7.282, 4.148, 16.876], [2.752, 3.442, 15.633], [6.818, 9.28, 19.199], [-0.158, 0.635, 23.554], [8.505, 0.339, 18.792], [6.5, 6.018, 15.219], [1.53, 7.285, 14.572], [-0.306, 3.788, 18.76], [0.882, 2.382, 22.705], [-0.159, 7.63, 23.552], [1.194, 9.088, 16.73], [0.852, 9.492, 18.781], [-0.286, 0.567, 19.85], [0.786, 6.293, 17.022], [1.619, 2.442, 20.75], [0.022, 3.726, 12.967], [8.738, 9.319, 15.286], [4.348, 7.392, 14.513], [0.832, 0.663, 15.596], [-0.341, 7.672, 15.739], [-0.609, 2.149, 15.071], [5.82, 9.438, 12.348], [5.345, 5.197, 13.199], [4.523, 5.459, 18.027], [0.958, 4.382, 15.08]]}, "notes_on_the_results": {"known_limit": "Where our DFT code holds a lanthanide's 4f shell in the core, it uses pslibrary's PAW files with an added f projector. That projector was set by agreement with VASP, so a repeat in VASP isn't wholly independent. "}, "run_times": ["melt and quench of 2 cells with the learned potential PET-MAD, 64 runs (154 atoms): 2,453 to 8,651 s each on 4 vCPUs (AMD EPYC, Intel Xeon).", "r²SCAN relaxation in our DFT code, 128 runs (154 atoms): 119 to 1,497 s each on 16 vCPUs (AMD EPYC, Intel Xeon).", "HSE06 single point in our DFT code, 4 runs (154 atoms): 420 to 805 s each on 16 vCPUs (AMD EPYC, Intel Xeon)."]}